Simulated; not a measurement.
{"formula": "Cs3Ac3PuS8", "space_group": "R-3m", "property": "refractive index and optical absorption", "method": {"name": "r²SCAN+rVV10 by independent particles, moved to HSE06's gap, without excitons, local fields, phonons or spin–orbit coupling", "program": "dft", "known_error": "We have no test on magnets, and in our tests on 54 other crystals with direct gaps over 1.2 eV, it missed the refractive index measured below the gap by 3% on average."}, "notes": ["Spin–orbit coupling, which is left out, splits a partly filled f shell, and may change the gap and this spectrum markedly.", "The onsets share the error of HSE06's gap. We have no test on such magnets, and in our tests on four magnetic dioxides of actinides HSE06 missed the measured gap by 0.3 eV on average.", "Coordinates of k are in the reciprocal axes of the conventional cell.", "The remaining notes are on the crystal's structure and ground state.", "A partly filled 5f shell has several states in r²SCAN, and a calculation can end in one that is up to 0.1 eV per atom above the lowest, with another gap and another ranking of the magnetic orders.", "r²SCAN puts the filled 5f levels of plutonium too high and the empty ones too low, so the real gap may be much wider than r²SCAN's.", "r²SCAN+rVV10 can choose the wrong magnetic order, or give one to a crystal that really has none."], "caution": "Some of these results are doubtful; see the notes after them.", "structure": {"cell": {"a": 8.708, "c": 24.396}, "sites": [["Cs", "9d", 0.5, 0, 0.5], ["Ac", "9e", 0.5, 0, 0], ["Pu", "3a", 0, 0, 0], ["S", "6c", 0, 0, 0.2684], ["S", "18h", 0.153, 0.847, 0.0601]], "relaxed_in": "r²SCAN+rVV10", "starting_structure": "a calculated one from the Alexandria database"}, "values": {"refractive_index_at_long_wavelengths": 2.05, "electronic_permittivity": 4.21, "refractive_index_at_589_nm": 2.19, "refractive_index_at_589_nm_by_polarisation": {"across c": 2.26, "along c": 2.03}, "birefringence_at_long_wavelengths": 0.136, "birefringence_at_589_nm": 0.23, "abbe_number": null, "onset_of_direct_absorption_at_1_per_μm_eV": 2.19, "onset_above_band_gap_eV": 0.2, "onset_of_direct_absorption_at_10_per_μm_eV": 4.05, "direct_absorption_at_589_nm_per_μm": 0.083, "efficiency_of_an_ideal_solar_cell_0.5_μm_thick_by_direct_absorption_percent": 15.2}, "ground_state": {"method": "r²SCAN+rVV10", "program": "dft", "energy_above_hull_meV_per_atom": 43, "magnetic_order": "ferromagnetic", "kind_of_order_is_decided_in_this_method": false}, "notes_on_the_results": {"notes": ["Every transition is moved up by 1.12 eV, which makes the least direct gap 2.09 eV, as in HSE06. The band gap in HSE06 is 2.00 eV, and without phonons nothing is absorbed between the two.", "The transition across r²SCAN+rVV10's least direct gap, at the zone-boundary point k = (0, 0.5, 1), is forbidden or nearly so: its Kane energy 2|p|²/m is under 0.01 eV. The first transition at that point whose mean Kane energy is 1 eV or more lies 2.46 eV higher.", "Some polarisation reaches 1 per μm at 2.18 eV, and at 3.68 eV all of them do, a spread of 1.50 eV. By axis, it is first reached at 2.18 eV across c and 2.63 eV along c. In between, the strongest absorption falls back to 1.0 per μm, at 2.29 eV.", "Up to 9 eV, the mean ε₂, smoothed by 0.1 eV, has peaks of 0.66 at 3.0 eV and 6.0 at 8.3 eV.", "Light of 589 nm lies above the direct gap, so the index there is the real part of a complex one, which we haven't tested and which can change fast with the wavelength. The mean index rises by 0.0954 from 656 to 486 nm, for an Abbe number of 12.5, which doesn't count, since the crystal absorbs at or near those wavelengths.", "Sunlight (AM1.5G) offers 14.7 mA/cm² above the band gap of 2.00 eV, of which a film 500 nm thick on a mirror, with no reflection at its front, absorbs 9.8 by direct transitions. With only the radiative loss of a perfect absorber with that gap, a film's efficiency would be 15.2%. That is as uncertain as the absorption near the edge.", "The shift exceeds the gap that it corrects, so the strength of the absorption near the edge is uncertain. Where that absorption is strong, the index is uncertain too, even at long wavelengths. In a magnet one shift for all transitions is crude, and those within an ion's own shell, which colour many such crystals, are missing. Its magnetic order, with its orbitals, has less symmetry than the given structure, and so adds to any difference between polarisations. Domains, or warmth, would average that part out. With Pu, spin–orbit coupling could lower the edge by anything from almost nothing to about 1.2 eV, and no value from this spectrum is corrected for that. If p, d or f levels of Pu form a band edge, spin–orbit coupling mixes them, which can brighten a weak or forbidden transition, though not one that parity forbids, and can shrink the spread between polarisations. r²SCAN+rVV10 misplaces the f levels of Pu, so the transitions from or to them are unreliable.", "The order of its spins splits polarisations that the given structure makes alike, so the spread of the onsets is unsure, and the birefringence may owe something to that order.", "The remaining notes are on the crystal's structure and ground state.", "The ground state's moments on plutonium are the spins alone, without the orbital moments that spin–orbit coupling brings. The real moments on plutonium, and their order, may be quite different, or they may vanish.", "The magnetic order is undecided, since the lowest states are too close to rank with confidence.", "The gap depends on the order: in r²SCAN+rVV10 and on the same k-points, another state, with opposed spins and no net moment, has a gap that is 0.08 eV wider."]}, "run_times": {"this_property": ["HSE06 single point with band energies, 2 runs (15 atoms, 8 k-points, bands at 2 k-points, spin-polarised): 9.2 to 10 min each on 32 vCPUs (Intel Xeon).", "PBEsol+U single point, 3 runs (15 atoms, 6 k-points, spin-polarised): 30 s to 2.6 min each on 4 vCPUs (Intel Xeon), summing to 4.5 min.", "PBEsol+U search for the lowest filling of the orbitals (15 atoms, 6 k-points, spin-polarised, light settings): 7.0 min on 4 vCPUs (Intel Xeon).", "r²SCAN+rVV10 single point with independent-particle optics, 2 runs (15 atoms, 72 k-points, spin-polarised): 3.3 min (1 k-point for the optics, 74 empty bands) and 28 min (139 empty bands, k·p interpolation between the k-points) on 16 vCPUs (Intel Xeon).", "Together these used 19 vCPU-hours."]}}